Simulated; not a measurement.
{"what": "Modifying a surface, as before an etch: NH₂ replaced by Cl, on AlN(0001), with NH₂ on three in four of the top Al atoms and NH₃ on the rest", "coverage": "9 exchanges in the cell, which is 9.0 per nm², or 3/4 for each (1×1) cell of the unreconstructed face", "series": "The coverage changes, through 1, 3, 6 and 9 in the cell.", "method": "Plane-wave PAW DFT in our DFT code, with a smooth cutoff centred on 570 eV, a Γ-centred 2×2 mesh, a dipole correction, and Gaussian smearing of 0.02 eV, extrapolated to zero. Slabs and gases were relaxed in r²SCAN+rVV10. RPBE, rev-vdW-DF2 and HSE06 are single points on the r²SCAN+rVV10 structures and lattice, and of those only rev-vdW-DF2 has dispersion. The cell keeps the untreated lattice, so a modified layer can be strained. Energies have no zero-point, thermal or spin–orbit terms, and none is a barrier. Each slab's energy had a search for lower electronic states, spin-polarised ones included (a lighter one in HSE06). Each gas is the lowest of a few shapes, in each functional's own lowest spin, which needn't be the measured ground state.", "starting_surface": "Al₄₈H₃₆N₆₀, over 100.1 Å². The slab was cut from the bulk crystal, with 4 bilayers, and H on three in four of the back's N atoms, which fills its bands. The lowest 2 bilayers and those H are held. The best arrangements from annealing with the learned potential PET-MAD-S were at most 0.01 eV lower in DFT. The slab is undoped, so the field of the crystal's spontaneous polarisation isn't screened by carriers. Its lowest empty level lies at its back, which narrows its gap and can take an adsorbate's electron.", "search": "Basin hopping with short anneals, on the learned potentials PET-MAD-XS and PET-MAD-S (1.6), which have no spin, tried 17,613 structures, with the added atoms on the surface, in its bonds and beneath it. The lowest structures on like materials and with other added elements were also tried here, first on a learned potential. The structure shown was missed by this coverage's own search, and made from the lowest on a material with other elements of the same groups. The surface's own atoms could move, but none was added or lost beyond the exchange, which fixes only the net composition. A structure didn't count if a molecule had come off (but for a hydride that hydrogen bonds hold), if two like added atoms had bonded, if one lay among the held atoms, or if it stood over 6 Å above the starting top. DFT calculated 17 of them and relaxed 4, with PET-MAD-S choosing the optimiser's steps. The lowest in this cell needn't be the real surface's form, nor one that it can reach.", "known_errors": "This surface's values haven't been checked against measurements. On elemental metals, r²SCAN+rVV10 overbound 14 measured adatoms by a mean 12% of their bonds (0.41 eV), and RPBE erred by 5%. Against nine measured enthalpies of reactions among main-group gases, the bare electronic energies were off by a mean 2% (0.16 eV) in r²SCAN+rVV10, 8% in RPBE, 5% in rev-vdW-DF2 and 2% in HSE06. Against four of tungsten's fluorides, which also lack spin–orbit coupling, r²SCAN+rVV10 overbound by a mean 7% (0.9 eV). Removal energies haven't been checked against measurements, and aren't etch rates. They can jump by several eV between coverages, with how well the hole heals. Of about 1,600 whose remaining atoms another calculation also reached, a fifth were over 10% lower with the rest in its lowest known form. RPBE's removal energies can be far below the others'. In one test each on Si, TiN and HfO₂, relaxing the slabs in RPBE at its own volume raised them by 1, 5 and 19% (up to 0.65 eV), which closed under a fifth of that difference. A second search, twice as hard and from another seed, ended over 0.05 eV a cell above or below the first in 3 of 78 plain overlayers, and in 33 of 76 rebuilt layers. Those 33 differed by a median 3% of the mean reaction energy (0.04 eV), and four by over 10%. On the same structures and one k-point, VASP differed from our DFT code by a mean 0.7% in both 173 reaction energies (0.01 eV) and 100 removal energies (0.03 eV).", "lowest_structure_in_r²SCAN+rVV10": "The added atoms lie on the surface, and break none of its back bonds.", "reaction_energies_eV (negative is downhill)": [{"reaction": "NH₂(surface) + HCl(g) → Cl(surface) + NH₃(g)", "mean_from_the_starting_surface": {"r²SCAN+rVV10": -0.72, "RPBE": -0.65, "rev-vdW-DF2": -0.68, "HSE06": -0.71}, "methods_on_its_sign": "they agree", "mean_from_6_to_9_in_the_cell": {"r²SCAN+rVV10": -0.36, "RPBE": -0.1, "rev-vdW-DF2": -0.33, "HSE06": -0.27}}, {"reaction": "NH₂(surface) + 1/2 Cl₂(g) → Cl(surface) + 1/2 N₂(g) + H₂(g)", "mean_from_the_starting_surface": {"r²SCAN+rVV10": -0.68, "RPBE": -0.75, "rev-vdW-DF2": -0.7, "HSE06": -0.58}, "methods_on_its_sign": "they agree"}], "taking_off_an_atom": {"about": "The energy to take one atom of the surface into the gas, alone or with ligands from within 5 Å. PET-MAD-S ranked up to 12 unlike atoms that have enough within that reach, mostly with only their own and the nearest others, and DFT relaxed what the easiest of those left behind. That had no further search, so each value is an upper bound on its reaction's energy in this cell. A lone atom was taken from a modified site. Bonds and moves are net changes, since a like atom can drop into the hole. Only these products were tried.", "from_this_surface": [{"leaves_as": "AlCl₃(g)", "its_unpaired_electrons_in_r²SCAN+rVV10": 0, "energy_eV": {"r²SCAN+rVV10": 4.75, "RPBE": 1.76, "rev-vdW-DF2": 4.32, "HSE06": 3.55}, "methods_on_the_sign": "they agree", "bonds_cut": {"Al–N": 3, "Al–Cl": 2}, "its_ligands": "It had 1 of its 3 ligands, and took 2 from other atoms.", "atoms_tried": 11, "largest_move_of_the_rest_Å": 0.51}]}, "the_modified_layer": {"about": "All in r²SCAN+rVV10, as means over each group. For the surface's own atoms, two numbers are the values before and after the modification. Bonds are judged by distance. A back bond joins two of the starting surface's atoms, other than H and terminal groups, and counts as broken once it's 25% longer or another atom has gone into it. ICOHP (more negative for a stronger covalent bond, and not a bond energy) and the bond order ICOBI come from our DFT code's own, still provisional projection, and compare only between bonds of the same elements. Bader's charges are left out where their basins are in doubt. Löwdin's depend on the projection, and show only trends.", "added_atoms": [{"atoms": "9 Cl, bonded to 1 Al", "height_over_those_Å": 2.14, "Bader_charge_e": -0.81, "Löwdin_charge_e": -0.29, "Cl–Al": {"length_Å": 2.138, "range_Å": [2.09, 2.16], "ICOHP_eV": -6.95, "ICOBI": 0.78}}], "lowest_and_highest_added_atom_over_the_starting_top_Å": [-0.33, -0.3], "mean_distance_to_the_nearest_like_added_atom_Å": {"Cl": 3.07}, "the_surface's_atoms": [{"atoms": "9 Al, bonded to 1 Cl of the added atoms", "rise_Å": 0.02, "Bader_charge_e": [2.5, 2.49], "change_of_Löwdin_charge_e": -0.1, "back_bonds_an_atom": {"before": 3.0, "kept": 3.0}, "kept_back_bonds": {"to": "N", "length_Å": [1.89, 1.895], "ICOHP_eV": [-5.66, -5.46], "ICOBI": [0.614, 0.6]}}], "broken_back_bonds_in_the_cell": 0}, "levels_eV": {"about": "The edges are the highest filled and lowest empty levels on the mesh, from the vacuum over the top face. The whole slab's are often states of its untreated back, so the upper half's take only levels with a third or more of their weight above about the starting slab's middle, and can jump by 1 eV or more as a level crosses that share. They are a thin slab's, which may be surface states, and aren't the bulk's ionisation energy or electron affinity.", "edges": {"r²SCAN+rVV10": {"before": {"whole_slab": [-5.17, -2.33], "upper_half": [-5.17, -0.79]}, "after": {"whole_slab": [-6.37, -4.55], "upper_half": [-6.37, "none near the gap"]}}, "HSE06": {"before": {"whole_slab": [-5.81, -2.39], "upper_half": [-5.81, -0.76]}, "after": {"whole_slab": [-6.95, -4.66], "upper_half": [-6.95, "none near the gap"]}}}, "rise_of_the_vacuum_level_over_the_held_atoms'_potential": {"r²SCAN+rVV10": 2.22, "RPBE": 2.12, "rev-vdW-DF2": 2.11, "HSE06": 2.27}}, "other_structures": {"others_that_r²SCAN+rVV10_relaxed_to_within_0.01_to_0.2_eV_a_cell": 2, "some_with_other_sites_or_bonds (which needn't be the next lowest)": [{"r²SCAN+rVV10_energy_above_this_one_eV_a_cell": 1.34, "added_atoms": "8 Cl bonded to 1 Al; 1 Cl bonded to 2 Al, with at least one of those over 0.6 Å above it. Broken bonds of the surface's own: 3."}]}, "structure": {"about": "Relaxed in r²SCAN+rVV10, in Cartesian Å, and without its 81 deepest atoms.", "cell": [[10.752, 0.0, 0.0], [-5.376, 9.311, 0.0], [0.0, 0.0, 31.0]], "added": ["Cl 1.78 3.11 13.21", "Cl 4.52 7.73 13.21", "Cl -0.94 7.72 13.21", "Cl 7.19 3.17 13.21", "Cl 4.44 4.69 13.20", "Cl 1.73 0.01 13.20", "Cl -0.86 4.64 13.20", "Cl 1.86 9.28 13.20", "Cl 4.50 1.54 13.18"], "others": ["H 1.76 5.27 13.35", "H 2.61 6.68 13.35", "H 9.83 0.60 13.34", "H -0.08 2.03 13.34", "H -2.75 5.74 13.34", "H -3.59 7.16 13.34", "H 6.35 5.72 13.34", "H 0.96 6.72 13.33", "H 9.01 2.04 13.33", "N 1.78 6.22 12.97", "N -3.58 6.21 12.97", "N 9.84 1.56 12.97", "Al 4.48 1.55 11.09", "Al 7.16 0.01 11.07", "Al -0.90 7.77 11.07", "Al 7.16 3.10 11.07", "Al 4.47 4.65 11.06", "Al 1.80 0.01 11.06", "Al 1.80 3.10 11.06", "Al 1.79 6.21 11.05", "Al 9.85 1.55 11.05", "Al -0.89 4.65 11.05", "Al 7.17 6.20 11.05", "Al 4.48 7.76 11.05", "N 0.89 7.76 10.46", "N 0.89 1.56 10.46", "N 6.27 4.66 10.46", "N 0.90 4.66 10.45", "N 8.96 3.10 10.45", "N -4.47 7.76 10.45", "N 3.58 6.21 10.45", "N -1.79 6.20 10.45", "N 3.59 9.31 10.45", "N 6.28 1.55 10.44", "N 3.58 3.10 10.44", "N -1.79 9.31 10.44"]}, "run_times": ["r²SCAN+rVV10 relaxation of the starting surface in our DFT code, with other functionals' single points (144 atoms): 1,039 s on 16 vCPUs (Intel Xeon).", "r²SCAN+rVV10 relaxations of a gas in our DFT code, with other functionals' single points, 6 runs (2 to 4 atoms): 29 to 291 s each on 8 vCPUs (AMD EPYC).", "r²SCAN+rVV10 relaxations with the treatment undone, in our DFT code (144 atoms): 428 s on 16 vCPUs (Intel Xeon 6975P-C).", "HSE06 single points in our DFT code, from r²SCAN+rVV10's states (144 atoms): 499 s on 32 vCPUs (Intel Xeon).", "basin hopping on the learned potentials PET-MAD-XS and PET-MAD-S (1.6), 2 runs (126 atoms): 4,721 to 6,403 s each on 16 vCPUs (AMD EPYC).", "r²SCAN+rVV10 relaxations of a coverage's candidates in our DFT code, with other functionals' single points, 2 runs (126 atoms): 513 to 759 s each on 16 vCPUs (AMD EPYC, AMD EPYC 9755).", "relaxations with a learned potential, and not DFT, 2 runs (126 atoms): 1 s each on one shared H100.", "r²SCAN+rVV10 relaxations of the surfaces that products leave behind, in our DFT code, with other functionals' single points (122 atoms): 1,256 s on 16 vCPUs (AMD EPYC 9755).", "HSE06 single points in our DFT code, from r²SCAN+rVV10's states (126 atoms): 45 s on one H100."]}